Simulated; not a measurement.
{"formula": "Sc6Zn23Ge", "space_group": "Fm-3m", "property": "optical response and colour of a metal", "method": {"name": "r²SCAN", "program": "dft", "known_error": "In our tests on 21 metals, its reflectance near 633 nm missed the measured one by 4 percentage points in the median, but by 19 to 28 in copper, TiN and AuAl₂, and in an earlier test by 38 in VN."}, "notes": ["The spectrum is that of independent particles, without local fields or spin–orbit coupling. The free electrons' damping isn't calculated, but taken as 0.1 eV. The transitions between bands are smeared by 0.1 eV, and their lifetimes, which would smooth peaks and dips, are left out.", "A reflectance is a flat surface's at normal incidence, and the colour is that of its mirror reflection in daylight. They and ε are means over polarisations. The film is free-standing and has that mean ε, and the sunlight is AM1.5G. The sphere is far smaller than the wavelength, and a value for a range is a mean over photon energy. The dip is the lowest clear local minimum from 390 to 750 nm, and its place is only rough.", "The lowest plasmon is taken as the first energy at which ε₁ rises through zero with an ε₂ under 2, or under 5 if that zero is sharp. The strongest peak of energy loss can lie far higher. Over 8 eV ε₁ often grazes zero, so the plasmon can be many eV wide, and another zero could have counted. Its energy hasn't been tested against measurement."], "values": {"unscreened_plasma_energy_of_free_electrons_eV": 3.35, "lowest_plasmon_eV": 13.21, "interband_onset_eV": null, "reflectance_percent": {"450 nm": 53, "550 nm": 54, "633 nm": 60, "650 nm": 60}, "permittivity_at_633_nm": {"ε1": -4.6, "ε2": 23}, "dip_in_reflectance": {"wavelength_nm": 510, "reflectance_percent": 50}, "interband_ε2": {"0.5 eV": 103, "0.75 eV": 74, "1 eV": 49, "1.25 eV": 32, "1.5 eV": 23, "2 eV": 22, "3 eV": 18, "5 eV": 8.7}, "plasmonic_quality_−ε1/ε2_at_633_nm": 0.2, "colour_CIELAB": {"L*": 79, "a*": 6, "b*": 2, "C*": 6}, "sunlight_absorbed_by_an_opaque_piece_percent": 38, "daylight_through_a_10_nm_film_percent": 24, "absorption_of_a_small_sphere_in_water_um2_per_um3": {"400 to 700 nm": 14, "700 to 1350 nm": 4.9}, "mean_interband_ε2_from_800_to_2500_nm": 53}, "structure": {"cell": {"a": 12.32}, "sites": [["Sc", "24e", 0.2866, 0, 0], ["Zn", "4a", 0, 0, 0], ["Zn", "24d", 0, 0.25, 0.25], ["Zn", "32f", 0.124, 0.124, 0.124], ["Zn", "32f", 0.3335, 0.3335, 0.3335], ["Ge", "4b", 0.5, 0.5, 0.5]], "relaxed_in": "r²SCAN", "starting_structure": "a guess, made by putting other elements into another crystal's structure, and relaxing or resizing it with learned potentials"}, "ground_state": {"method": "r²SCAN", "program": "dft", "energy_above_hull_meV_per_atom": 0, "magnetic_order": "none"}, "notes_on_the_results": {"notes": ["The mean ε₁ first rises through zero at 2.37 eV, but with an ε₂ of 16 that is too damped to count as a plasmon. The lowest zero that is sharp, or has little loss, is the plasmon at 13.21 eV.", "The mean ε₂ of the transitions between bands is already over 1 at 0.3 eV, the lowest energy that is looked at, so no onset is given. A clear window, in which it stays under 1 just above the plasmon, is looked for only where the plasmon lies under 5 eV.", "The absorption of a small sphere of it in water has no strong, clear peak between 0.5 and 5 eV, but rises to 51 μm² per μm³ by 5 eV. The sphere's plasmon needs ε₁ near −3.5 and a small ε₂."]}, "run_times": {"this_property": ["r²SCAN single point with independent-particle optics (30 atoms, 5×5×5 k-mesh, 350 bands, k·p interpolation between the k-points): 3.4 min on 4 vCPUs (Intel Xeon)."]}}